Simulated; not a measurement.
{"property": "XPS core-level shifts at a defect", "host": "crystalline InGaZnO₄, with Ga and Zn ordered in rows", "formula": "InGaZnO4", "space_group": "P2/m", "defect": "a vacancy of O next to a vacancy of Zn", "symbol": "v_O–v_Zn(0)", "charge": 0, "series": ["Core-level shifts of the host's atoms around native defects in crystalline InGaZnO₄, with Ga and Zn ordered in rows"], "method": "Every value is calculated by DFT, and not measured, in the plane-wave PAW program VASP 6.6.1. The cell has 168 sites, on a lattice from r²SCAN in our DFT code, with one mean-value k-point, a cutoff of 410 eV, a finer grid for the density than usual and the PAW files Ga_d_GW, In_d, O and Zn. The start is the lowest state of this charge in an earlier search of many sites, shapes and spins, in r²SCAN and HSE06. Its relaxation is in the meta-GGA r²SCAN, as a closed shell. That state's bonds, charges and core levels are used to choose at most three atoms, within 5.5 Å of the defect. On that structure, r²SCAN, the screened hybrid HSE06 and the GGA PBEsol give each one's binding energy as the difference of two total energies (ΔSCF), without and with a whole core hole. Its electron leaves the cell, the valence electrons relax, and the atoms and the other core electrons are held. The hole has no spin, and there is no spin–orbit coupling. Such an energy holds a constant of the PAW file, so only its shift is given, from a reference in the same supercell. Our own code aligns each cell with the perfect one by its far atoms' core levels, and takes out the potential of a charged defect's images, as Kumagai and Oba's point charges (Phys. Rev. B 89, 195205) in the crystal's calculated static permittivity. Bader charges are from critic2, with the smooth valence density summed in the whole density's basins, so they can differ from all-electron ones. The warm-ups start from neutral atoms' density, which in a charged cell draws a harmless warning from VASP's mixer (BRMIX).", "definitions": "A positive shift is to a higher binding energy. It's that between two peaks of one sample, with one Fermi level, in the limit of few defects. A defect that moves the Fermi level also moves all the peaks together, which isn't counted. A charged defect's own potential is counted, with no screening by free carriers or by a nearby defect of the other sign. The initial-state part is from the Kohn–Sham core level in the ground state, and the screening part is the rest, which is negative where the electrons screen the hole better than at the reference. The final state is the one that an SCF with a closed shell reached, and there are no satellites, widths or intensities. Few atoms lie beside a dilute defect, so a shift doesn't show that its peak could be seen. A small v is a vacancy.", "lab_check": "This method missed its lab check, whose mark was a mean miss of 25%. On 36 shifts of a host's atom with one or two known bonds changed, r²SCAN's mean miss was 0.63 eV, or 56% of the measured shifts' mean size (59% in HSE06 and 52% in PBEsol). Of the 34 that were measured at 0.3 eV or more, it gave 33 the right sign and 1 almost no shift, but it gave the smaller shift of Si–H in silicon the wrong sign. All are lines of O, C, Si, Ge or As, so no metal's line was checked, and none was measured at a lone defect in a bulk crystal. They are of the same bond at a surface, at an interface or in a film, where its strain, screening and charge differ. Our shift was too large in 13 of the 14 where our defect was charged (mostly O–H), and too small in 15 of the 22 where it was neutral. On 6 shifts between two forms of a guest, mostly in heavily doped or implanted samples, r²SCAN's mean miss was 2.55 eV (89%), with every sign right. Most of that miss is from two shifts in SiO₂ between forms of opposite charge, which it made about 2.5 times too large.", "known_error": "In our tests in r²SCAN, a cell about twice as large moved 35 shifts at 16 charged defects by a mean 0.02 eV (1.5% of their mean size) and at most 0.08, and 12 shifts at 6 neutral ones by a mean 0.04 eV (6%) and at most 0.15, at a deep defect in silicon. A cutoff of 600 eV with harder PAW files for the light elements moved 20 shifts by a mean 0.01 eV (0.7%). Like atoms' core levels in the perfect cells differ by up to 0.04 eV, and mostly by under 0.01, so a shift of under 0.1 eV means little. Searching 61 defects again, with three times the random moves, found a lower state at 7 of their 183 stable charges (4%).", "lines": [{"line": "O 1s", "atom": "O6", "which": "the O whose bonds the defect changes most, or one of several such, which is on or near a site of its own, 2.3 Å from the nearest part of the defect", "neighbours_in_r²SCAN": "2 Ga at 1.88 to 1.95 Å and 2 Zn at 2.12 to 2.15 Å", "Bader_charge_in_r²SCAN_e": -1.29, "against": "the line of O on the same kind of site in the perfect crystal", "shift_eV": {"r²SCAN": 0.89, "HSE06": 0.96, "PBEsol": 0.82}, "shift_from_the_mean_line_of_all_its_sites_eV": {"r²SCAN": 0.96, "HSE06": 1.02, "PBEsol": 0.91}, "agreement_between_methods": "The three methods agree on the sign. They span 0.14 eV, or 16% of their mean size.", "parts_in_r²SCAN_eV": {"initial_state": 1.01, "screening": -0.12}, "alignment_and_images_included_in_r²SCAN_eV": -0.09, "reference_sites_in_r²SCAN": [{"is_this_atom's": true, "share": 0.25, "neighbours": "2 Ga at 1.88 to 2.15 Å and 2 Zn at 1.97 to 1.98 Å", "Bader_charge_e": -1.3, "shift_from_the_mean_eV": 0.07}, {"share": 0.25, "neighbours": "2 Ga at 1.89 to 1.90 Å and 2 Zn at 1.99 to 2.34 Å", "Bader_charge_e": -1.3, "shift_from_the_mean_eV": 0.27}, {"share": 0.25, "neighbours": "1 Zn at 1.98 Å and 3 In at 2.15 to 2.17 Å", "Bader_charge_e": -1.28, "shift_from_the_mean_eV": -0.24}, {"share": 0.25, "neighbours": "1 Ga at 1.94 Å and 3 In at 2.21 to 2.23 Å", "Bader_charge_e": -1.3, "shift_from_the_mean_eV": -0.1}]}, {"line": "Zn 2p", "atom": "Zn5", "which": "of the Zn at and around the defect, the one with the largest initial-state shift, which is on or near a site of its own, 2.2 Å from the nearest part of the defect", "neighbours_in_r²SCAN": "4 O at 1.92 to 2.13 Å", "Bader_charge_in_r²SCAN_e": 1.29, "against": "the line of Zn in the perfect crystal", "shift_eV": {"r²SCAN": 0.91, "HSE06": 0.97, "PBEsol": 0.85}, "agreement_between_methods": "The three methods agree on the sign. They span 0.12 eV, or 13% of their mean size.", "parts_in_r²SCAN_eV": {"initial_state": 1.05, "screening": -0.14}, "alignment_and_images_included_in_r²SCAN_eV": -0.09, "reference_sites_in_r²SCAN": [{"neighbours": "5 O at 1.97 to 2.34 Å", "Bader_charge_e": 1.33}]}, {"line": "O 1s", "atom": "O3", "which": "of the O at and around the defect, the one with the largest negative initial-state shift, which is on or near a site of its own, 2.1 Å from the nearest part of the defect", "neighbours_in_r²SCAN": "2 Ga at 1.83 Å and 1 Zn at 2.14 Å", "Bader_charge_in_r²SCAN_e": -1.27, "against": "the line of O on the same kind of site in the perfect crystal", "shift_eV": {"r²SCAN": -0.9, "HSE06": -0.92, "PBEsol": -0.85}, "shift_from_the_mean_line_of_all_its_sites_eV": {"r²SCAN": -0.63, "HSE06": -0.65, "PBEsol": -0.59}, "agreement_between_methods": "The three methods agree on the sign. They span 0.07 eV, or 8% of their mean size.", "parts_in_r²SCAN_eV": {"initial_state": -0.97, "screening": 0.07}, "alignment_and_images_included_in_r²SCAN_eV": -0.09, "reference_sites_in_r²SCAN": [{"share": 0.25, "neighbours": "2 Ga at 1.88 to 2.15 Å and 2 Zn at 1.97 to 1.98 Å", "Bader_charge_e": -1.3, "shift_from_the_mean_eV": 0.07}, {"is_this_atom's": true, "share": 0.25, "neighbours": "2 Ga at 1.89 to 1.90 Å and 2 Zn at 1.99 to 2.34 Å", "Bader_charge_e": -1.3, "shift_from_the_mean_eV": 0.27}, {"share": 0.25, "neighbours": "1 Zn at 1.98 Å and 3 In at 2.15 to 2.17 Å", "Bader_charge_e": -1.28, "shift_from_the_mean_eV": -0.24}, {"share": 0.25, "neighbours": "1 Ga at 1.94 Å and 3 In at 2.21 to 2.23 Å", "Bader_charge_e": -1.3, "shift_from_the_mean_eV": -0.1}]}], "structure_in_r²SCAN": {"shape": "A 5-fold site of Zn is empty. A 4-fold site of O is empty. The two empty sites are 1.98 Å apart. The empty site of O is of kind 1 of 4, which has 2 Ga at 1.88 to 2.15 Å and 2 Zn at 1.97 Å in the perfect crystal.", "largest_force_eV_per_Å": 0.03, "triplet_above_the_closed_shell_at_this_structure_and_k_point_eV": 2.39, "nearest_and_most_shifted_atoms": {"columns": "atom, x, y and z (Å from the defect's middle), Bader charge (e), and initial-state shift (eV; Ga 2p, O 1s and Zn 2p) from its own site in the perfect crystal, or for one of the defect's own atoms from its reference", "rows": ["O1 -0.075 -0.981 -2.175 -1.22 -0.82", "O2 1.772 -1.923 0.270 -1.27 -0.89", "O3 -1.853 -2.037 0.135 -1.27 -0.97", "Ga4 1.888 2.018 -0.102 +1.86 +0.94", "Zn5 -1.879 1.961 -0.170 +1.29 +1.05", "O6 1.451 1.797 1.785 -1.29 +1.01", "Ga7 -0.023 0.900 2.520 +1.88 +0.32", "O8 0.042 -0.879 2.180 -1.28 -0.30", "O9 -1.529 1.864 1.926 -1.30 +0.82", "O10 1.583 1.866 -1.920 -1.29 +0.47", "O11 -1.687 1.848 -2.076 -1.28 +0.28", "Zn12 -1.641 -1.919 2.257 +1.35 -0.39", "Ga13 1.649 -1.883 2.235 +1.94 -0.37", "Zn14 1.588 -3.777 -0.191 +1.33 -0.30", "O15 1.670 3.859 0.124 -1.30 +0.36", "O16 -1.618 3.857 0.188 -1.30 +0.29"]}, "primitive_cell_Å": ["6.6346 0.0248 0.0275", "-1.6479 2.8543 0.0000", "1.6985 0.9806 8.6074"], "supercell_matrix": [[-2, -3, 1], [0, 3, -1], [-1, -3, -1]], "nearest_image_Å": 13.2}, "run_times": ["r²SCAN relaxation in VASP, with core levels and a triplet's single point (166 atoms): 2,575 s on 16 vCPUs (AMD EPYC).", "r²SCAN relaxation of the perfect cell in VASP, with core levels (168 atoms): 1,183 s on 16 vCPUs (AMD EPYC).", "r²SCAN single point in VASP, and its Bader charges in critic2, 2 runs (166 to 168 atoms): 760 to 762 s each on 16 vCPUs (AMD EPYC, Intel Xeon).", "r²SCAN single points without a core hole and with each, in VASP, from a semilocal warm-up, 3 runs (166 to 168 atoms): 1,094 to 3,556 s each on 16 vCPUs (AMD EPYC).", "HSE06 single point without a core hole, in VASP, from a semilocal warm-up, 2 runs (166 to 168 atoms): 3,777 to 4,441 s each on 16 vCPUs (AMD EPYC).", "HSE06 single point with a core hole, in VASP, from a semilocal warm-up, 8 runs (166 to 168 atoms): 2,095 to 3,558 s each on 16 vCPUs (AMD EPYC, Intel Xeon).", "PBEsol single points without a core hole and with each, in VASP, from a semilocal warm-up, 3 runs (166 to 168 atoms): 739 to 3,202 s each on 16 vCPUs (AMD EPYC).", "PBEsol single point without a core hole, in VASP, from a semilocal warm-up (168 atoms): 293 s on 16 vCPUs (AMD EPYC)."]}